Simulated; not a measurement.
{"formula": "CsOsWO6", "space_group": "Imma", "property": "relaxed structure and formation energy", "method": {"name": "r²SCAN", "program": "dft", "known_error": "On oxides and halides in our tests, it missed measured formation enthalpies by 0.07 eV per atom and volumes by 1% on average. Its competing phases and elements may have used any of our builds. Put on one zero, their energies agreed within 0.13 meV per atom in nine of ten, but about one magnetic run in fifty ended in another state."}, "notes": ["A learned potential took the relaxation's first steps, and DFT finished it. No distortion of lower symmetry was looked for, except any that an order of spins or orbitals brings, so the crystal may be unstable against one.", "The values with spin–orbit coupling rest on a further run, with no atom moved and the spins started along c. All the others leave it out.", "The hull is built from a list of measured and predicted phases of these elements, in the same method. Most of those were relaxed by a learned potential and then loosely by DFT, which in a few left the potential's cell as it was.", "In our tests the cohesive energies of 22 transition metals missed by 0.4 eV per atom on average, and a compound carries its elements' errors in proportion.", "A label such as O1 counts that element's sites, in the structure's order.", "The formation energy is relative to bcc Cs, hcp Os, bcc W and O₂ molecules.", "Our list of phases has no other structure of this formula, so none was compared.", "With spin–orbit coupling a gap in r²SCAN is usually too narrow, so it needn't be nearer the real one than the gap without.", "The magnetic orders were compared without spin–orbit coupling, which is strong on Os, and can change which is lowest.", "r²SCAN can choose the wrong magnetic order, or give one to a crystal that really has none."], "caution": "Some of these results are doubtful; see the notes after them.", "values": {"formation_energy_eV_per_atom": -1.913, "energy_above_hull_meV_per_atom": 0, "cohesive_energy_eV_per_atom": 5.67, "band_gap_eV": 0.7, "gap_is_direct": false, "least_direct_gap_eV": 0.87, "density_g_per_cm3": 7.4, "volume_Å3_per_atom": 15.04, "magnetic_order": "antiferromagnetic", "kind_of_order_is_decided_in_this_method": true, "net_moment_μB_per_formula_unit": 0.0, "formation_energy_with_spin_orbit_eV_per_atom": -1.91, "band_gap_with_spin_orbit_eV": 0.34, "dimensions_of_bonding": 3, "is_polar": false, "nearest_neighbours_Å": {"Os–O": 1.9, "W–O": 1.9, "Cs–O": 3.21}, "neighbours": {"Cs": "18 O at 3.21 to 3.76 Å", "Os": "6 O (2 at 1.90 and 4 at 1.95 Å) [OsO₆ octahedron]", "W": "6 O (4 at 1.90 and 2 at 1.93 Å) [WO₆ octahedron]", "O1": "2 Os at 1.90 Å (143° apart) and 3 Cs (1 at 3.21 and 2 at 3.72 Å)", "O2": "2 W at 1.93 Å (141° apart) and 3 Cs (1 at 3.27 and 2 at 3.65 Å)", "O3": "1 W at 1.90 Å, 1 Os at 1.95 Å (W–O–Os 142°) and 3 Cs (1 at 3.21, 1 at 3.62 and 1 at 3.76 Å)"}, "shortest_distances_of_other_pairs_Å": {"Os–Os": 3.6, "Os–W": 3.63, "W–W": 3.65}, "lowest_mixture_of_other_formulas": [{"formula": "Cs6W11O36", "space_group": "R-3c", "share_of_atoms": 0.535, "formation_energy_eV_per_atom": -2.405}, {"formula": "CsOs2O6", "space_group": "Fd-3m", "share_of_atoms": 0.455, "formation_energy_eV_per_atom": -1.361, "structure_is_from": "the Materials Project"}, {"formula": "Os", "share_of_atoms": 0.01}], "energy_above_that_mixture_meV_per_atom": -6}, "structure": {"cell": {"a": 7.207, "b": 7.292, "c": 10.299}, "sites": [["Cs", "4e", 0, 0.25, 0.6208], ["Os", "4c", 0.25, 0.25, 0.25], ["W", "4a", 0, 0, 0], ["O", "4e", 0, 0.25, 0.3093], ["O", "4e", 0, 0.25, 0.938], ["O", "16j", 0.1875, 0.0639, 0.1211]], "relaxed_in": "r²SCAN", "before_relaxation": {"source": "a calculated one from the Alexandria database", "space_group": "Imma", "cell": {"a": 7.258, "b": 7.422, "c": 10.467}, "sites": [["Cs", "4e", 0, 0.25, 0.6203], ["Os", "4c", 0.25, 0.25, 0.25], ["W", "4a", 0, 0, 0], ["O", "4e", 0, 0.25, 0.2995], ["O", "4e", 0, 0.25, 0.9365], ["O", "16j", 0.1922, 0.0635, 0.1202]]}}, "notes_on_the_results": {"notes": ["Through its 6 O, Os shares corners with 2 Os (Os–O–Os 143°) and 4 W. Through its 6 O, W shares corners with 4 Os and 2 W (W–O–W 141°). That count leaves out Cs.", "The relaxed crystal is itself among the listed phases, one from our own calculations.", "The band gap is indirect, from the zone-boundary point k = (0.5, 0, 0.5) to Γ. The least direct gap lies at the zone-boundary point k = (0.5, 0, 0.5). Here k is in the reciprocal axes of the conventional cell.", "Without a U, the gap in r²SCAN of a compound with moments on an open d shell can be several times too narrow."]}, "run_times": {"relaxation_and_ground_state": ["The learned potential PET-MAD, first guess at the structure, which DFT may not use (18 atoms): 15 s on 4 vCPUs (AMD EPYC).", "r²SCAN single point, 2 runs (18 atoms): 19 s (5×5×5 k-mesh, light settings) and 44 s (48 k-points, spin-polarised) on 4 vCPUs (Intel Xeon).", "r²SCAN single point, 13 runs (spin-polarised): from 7 s (18 atoms, 5×5×5 k-mesh, light settings) to 28 s (72 atoms, 32 k-points, light settings) on 16 vCPUs, summing to 3.8 min.", "r²SCAN relaxation, 5 runs (spin-polarised): from 15 s (18 atoms, 72 k-points, 6 steps) to 79 s (72 atoms, 16 k-points, 7 steps) on 16 vCPUs, summing to 4.3 min.", "r²SCAN single point with band energies, 4 runs (18 atoms, spin-polarised): from 12 s (48 k-points, bands at 13 k-points) to 57 s (5×5×5 k-mesh, bands at 143 k-points) on 16 vCPUs, summing to 1.8 min.", "r²SCAN+SOC single point with band energies, 2 runs (18 atoms, 48 k-points): 20 s (bands at 13 k-points) and 20 s (with a search for the band edges over many further k-points) on 16 vCPUs (AMD EPYC).", "Together these used 2.9 vCPU-hours."]}}